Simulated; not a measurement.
{"formula": "CaNi2O4", "space_group": "I4_1/amd", "property": "Bader charges", "method": {"name": "r²SCAN+U (U = 2.4 eV on Ni), with Bader's analysis of the density", "program": "our DFT code", "known_error": "In our tests on over 100 crystals, our DFT code's and VASP's mean charges of an element differed by 0.01 e in the median, and by about 0.3 e at most, in perchlorates, where our DFT code's match a calculation with all the electrons."}, "notes": ["A Bader charge is not an oxidation state: in a salt it's usually smaller, and in an alloy it also counts how the atoms share the space.", "Our own script averages the atoms' charges, and gives any maximum of the density on a bond between two like atoms of a non-metal or metalloid to those atoms.", "The remaining notes are on the crystal's structure and ground state.", "In our tests on oxides, the gap in r²SCAN with a U missed measured ones by 0.5 eV on average, and was about as often too wide as too narrow.", "r²SCAN+U can choose the wrong magnetic order, or give one to a crystal that really has none."], "caution": "The crystal's structure or ground state is in some doubt; see the notes after the results.", "structure": {"origin_choice": 2, "cell": {"a": 5.696, "c": 9.745}, "sites": [["Ca", "4a", 0, 0.75, 0.125], ["Ni", "8d", 0, 0, 0.5], ["O", "16h", 0, 0.0328, 0.2747]], "relaxed_in": "r²SCAN+U (U = 2.4 eV on Ni)", "starting_structure": "a calculated one from the Materials Project"}, "values": {"mean_charges_e": {"Ca": 1.57, "Ni": 1.44, "O": -1.11}, "mean_basin_volumes_Å3": {"Ca": 12.6, "Ni": 8.2, "O": 12.5}}, "ground_state": {"method": "r²SCAN+U", "program": "our DFT code", "energy_above_hull_meV_per_atom": 99, "magnetic_order": "ferromagnetic"}, "notes_on_the_results": {"notes": ["The remaining notes are on the crystal's structure and ground state.", "Another structure of this formula, one from the Materials Project in space group Pnma, lies 90 meV per atom below the crystal.", "The gap depends on the magnetic order: on the k-points of the final runs in r²SCAN+U, an order with opposed spins at +3.0 meV per Ni has a gap about 0.4 eV wider than the given order's."]}, "run_times": {"this_property": ["Our DFT code, r²SCAN+U single point with Bader charges (14 atoms, 256 k-points, spin-polarised): 47 s on 4 vCPUs (AMD EPYC)."]}}